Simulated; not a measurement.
{"formula": "C14H13Cl2NO3", "space_group": "P-1", "property": "relaxed structure and formation energy", "method": {"name": "r²SCAN+rVV10", "program": "dft", "known_error": "On molecular and organic crystals with hydrogen in our tests, none with a Hubbard U, it put 14 formation energies 0.1 eV per atom below their measured enthalpies, and made volumes 5% too small, on average. Its competing phases and elements may have used any of our builds. Put on one zero, their energies agreed within 0.13 meV per atom in nine of ten, but about one magnetic run in fifty ended in another state."}, "notes": ["The hull is built from a list of measured and predicted phases of these elements, in the same method. Most of those were relaxed by a learned potential and then loosely by DFT, which in a few left the potential's cell as it was.", "The formation energy leaves out zero-point energy, which matters with so much hydrogen.", "The cohesive energy is relative to free atoms, and not to free molecules.", "An organic compound can lie far above the hull and still keep, since its bonds change only over high barriers.", "The groups are judged by their atoms' distances, and leave out bonds to metals.", "A label such as C1 counts that element's sites, in the structure's order.", "The formation energy is relative to graphite, H₂ molecules, O₂ molecules, N₂ molecules and Cl₂ molecules.", "Our list of phases has no other structure of this formula, so none was compared.", "In a crystal of molecules, the gap in r²SCAN+rVV10 was typically 35 to 45% narrower than by G₀W₀ in our tests."], "values": {"formation_energy_eV_per_atom": -0.173, "energy_above_hull_meV_per_atom": 321, "cohesive_energy_eV_per_atom": 4.85, "band_gap_eV": 2.41, "gap_is_direct": true, "least_direct_gap_eV": 2.41, "density_g_per_cm3": 1.54, "volume_Å3_per_atom": 10.25, "magnetic_order": "none", "covalent_groups_of_non_metals_per_formula_unit": {"C14H13Cl2NO3": 1}, "dimensions_of_bonding": 0, "is_polar": false, "nearest_neighbours_Å": {"H–O": 1.03, "C–H": 1.08, "C–O": 1.26, "C–N": 1.29, "C–C": 1.38, "O–N": 1.4, "C–Cl": 1.74}, "neighbours": {"C1, C3 and C6": "2 H at 1.09 to 1.10 Å (105 to 108° apart) and 2 C at 1.49 to 1.53 Å (C–C–C 110 to 113°)", "C2": "1 N at 1.29 Å and 2 C at 1.46 and 1.50 Å", "C4 and C11": "3 C at 1.39 to 1.49 Å", "C5 and C12": "1 O at 1.26 to 1.31 Å and 2 C at 1.39 to 1.49 Å", "C7, C13 and C14": "1 H at 1.08 Å and 2 C at 1.38 to 1.39 Å (C–C–C 118 to 121°)", "C8 and C10": "2 C at 1.39 Å (122° apart) and 1 Cl at 1.74 Å", "C9": "3 H at 1.09 Å and 1 O at 1.43 Å", "H1, H2, H3, H4, H5, H6, H7, H8, H9, H10, H11 and H12": "1 C at 1.08 to 1.10 Å", "H13": "1 O at 1.03 Å, facing 1 O at 1.50 Å (O–H···O 151°)", "O1": "1 N at 1.40 Å and 1 C at 1.43 Å (N–O–C 107°)", "O2": "1 H at 1.03 Å and 1 C at 1.31 Å", "O3": "1 C at 1.26 Å", "N": "1 C at 1.29 Å and 1 O at 1.40 Å (C–N–O 112°)", "Cl1 and Cl2": "1 C at 1.74 Å"}, "lowest_mixture_of_other_formulas": [{"formula": "C", "share_of_atoms": 0.409}, {"formula": "(H3O)Cl·2H2O", "space_group": "Cc", "share_of_atoms": 0.333, "formation_energy_eV_per_atom": -1.036, "structure_is_from": "the Materials Project"}, {"formula": "NH4Cl", "space_group": "P-43m", "share_of_atoms": 0.182, "formation_energy_eV_per_atom": -0.706, "structure_is_from": "the Materials Project"}, {"formula": "CH4", "space_group": "I-43m", "share_of_atoms": 0.076, "formation_energy_eV_per_atom": -0.258, "structure_is_from": "the Materials Project"}], "energy_above_that_mixture_meV_per_atom": 321}, "structure": {"cell": {"a": 8.327, "b": 8.96, "c": 11.496, "alpha": 63.91, "beta": 74.61, "gamma": 61.65}, "sites": [["C", "2i", 0.0034, 0.141, 0.1061], ["C", "2i", 0.0508, 0.5764, 0.8103], ["C", "2i", 0.1386, 0.8242, 0.7827], ["C", "2i", 0.1343, 0.3109, 0.1516], ["C", "2i", 0.1568, 0.1835, 0.1036], ["C", "2i", 0.2041, 0.6297, 0.7921], ["C", "2i", 0.247, 0.4877, 0.4281], ["C", "2i", 0.2472, 0.3863, 0.3651], ["C", "2i", 0.27, 0.1676, 0.7645], ["C", "2i", 0.2951, 0.6338, 0.3546], ["C", "2i", 0.2936, 0.4282, 0.2322], ["C", "2i", 0.2956, 0.3251, 0.1594], ["C", "2i", 0.347, 0.6763, 0.2231], ["C", "2i", 0.3467, 0.5718, 0.1633], ["H", "2i", 0.0598, 0, 0.1125], ["H", "2i", 0.057, 0.7715, 0.9882], ["H", "2i", 0.0769, 0.9207, 0.6903], ["H", "2i", 0.1627, 0.1969, 0.7098], ["H", "2i", 0.2127, 0.4536, 0.5315], ["H", "2i", 0.255, 0.8471, 0.7853], ["H", "2i", 0.2601, 0.073, 0.8637], ["H", "2i", 0.2926, 0.6066, 0.7072], ["H", "2i", 0.2886, 0.5331, 0.875], ["H", "2i", 0.3895, 0.7868, 0.1689], ["H", "2i", 0.3872, 0.6037, 0.0604], ["H", "2i", 0.404, 0.1088, 0.7175], ["H", "2i", 0.4034, 0.1396, 0.0601], ["O", "2i", 0.2565, 0.3324, 0.7644], ["O", "2i", 0.3164, 0.0908, 0.0564], ["O", "2i", 0.4466, 0.2512, 0.1037], ["N", "2i", 0.0749, 0.4279, 0.8028], ["Cl", "2i", 0.1895, 0.2021, 0.4556], ["Cl", "2i", 0.2937, 0.7657, 0.4295]], "relaxed_in": "r²SCAN+rVV10", "before_relaxation": {"source": "a measured one from the Crystallography Open Database", "space_group": "P-1", "cell": {"a": 8.41, "b": 8.994, "c": 11.74, "alpha": 68.38, "beta": 74.5, "gamma": 62.32}, "sites": [["C", "2i", 0.002, 0.1524, 0.1021], ["C", "2i", 0.047, 0.5698, 0.8086], ["C", "2i", 0.1359, 0.8094, 0.7883], ["C", "2i", 0.1366, 0.3193, 0.1474], ["C", "2i", 0.1559, 0.1921, 0.099], ["C", "2i", 0.1984, 0.6252, 0.7858], ["C", "2i", 0.2551, 0.5015, 0.4191], ["C", "2i", 0.2563, 0.4004, 0.3541], ["C", "2i", 0.2681, 0.1653, 0.7553], ["C", "2i", 0.2934, 0.6452, 0.3538], ["C", "2i", 0.2943, 0.4405, 0.2271], ["C", "2i", 0.2954, 0.3347, 0.1545], ["C", "2i", 0.3365, 0.6861, 0.2287], ["C", "2i", 0.3381, 0.5831, 0.1661], ["H", "2i", 0.041, 0.028, 0.105], ["H", "2i", 0.056, 0.782, 0.979], ["H", "2i", 0.08, 0.894, 0.699], ["H", "2i", 0.178, 0.189, 0.705], ["H", "2i", 0.231, 0.468, 0.507], ["H", "2i", 0.244, 0.825, 0.79], ["H", "2i", 0.252, 0.095, 0.843], ["H", "2i", 0.259, 0.612, 0.711], ["H", "2i", 0.275, 0.547, 0.869], ["H", "2i", 0.361, 0.781, 0.184], ["H", "2i", 0.37, 0.61, 0.076], ["H", "2i", 0.386, 0.111, 0.719], ["H", "2i", 0.389, 0.141, 0.05], ["O", "2i", 0.2512, 0.3306, 0.7561], ["O", "2i", 0.3124, 0.0952, 0.0505], ["O", "2i", 0.4465, 0.256, 0.0997], ["N", "2i", 0.0704, 0.4221, 0.8009], ["Cl", "2i", 0.2074, 0.2188, 0.4351], ["Cl", "2i", 0.2887, 0.7775, 0.4322]]}}, "measured": ["Measured at 298 K: a = 8.410 Å, b = 8.994 Å, c = 11.740 Å, α = 68.38°, β = 74.50° and γ = 62.32° (Huang et al., Acta Crystallographica E, 2009; COD 2220907). The relaxed volume is 6.9% smaller. In the measured cell, the relaxed fractional coordinates put the farthest atom 0.30 Å from its measured place."], "notes_on_the_results": {"notes": ["DFT reaches this structure both by itself and after a learned potential has taken the relaxation's first steps. No distortion of lower symmetry was looked for, except any that an order of spins or orbitals brings, so the crystal may be unstable against one.", "Its volume ends 7% smaller than in the measured structure from which it began. The calculation leaves out thermal and zero-point expansion.", "The strongest bonds, judged by their lengths, form separate C₁₄H₁₃O₃NCl₂ groups, and the shortest contact between those is H–O at 2.28 Å. Between atoms other than H it is O–O at 2.95 Å.", "No moments survive from a start with parallel spins.", "The band gap is direct, at Γ."]}, "run_times": {"relaxation_and_ground_state": ["The learned potential PET-MAD, first guess at the structure, which DFT may not use (66 atoms): 39 s on 4 vCPUs (Intel Xeon).", "r²SCAN+rVV10 single point, 2 runs (66 atoms, 18 k-points, spin-polarised): 22 to 35 s each on 16 vCPUs.", "r²SCAN+rVV10 relaxation, 4 runs (66 atoms): from 9 s (12 k-points, 2 steps) to 47 s (18 k-points, 16 steps) on 16 vCPUs (AMD EPYC), summing to 1.9 min.", "r²SCAN+rVV10 single point with band energies, 2 runs (66 atoms, 18 k-points): 13 s (bands at 8 k-points) and 62 s (bands at 96 k-points) on 16 vCPUs.", "Together these used 69 vCPU-minutes."]}}